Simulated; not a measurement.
{"material": "VSb₂ on 6H-SiC(0001)", "family": "contacts to silicon carbide", "design": {"semiconductor": "6H-SiC", "face": "(0001)", "contact": "VSb2"}, "name": "VSb₂ on 6H-SiC(0001)", "semiconductor": "6H-SiC", "semiconductor_face": "(0001)", "contact": "VSb2", "contact_structure": "relaxed from COD 8100157", "contact_space_group": "I4/mcm", "spin": "none, so any magnetic order is left out", "terminating_element": null, "segregated_element": null, "method": "Periodic cells of alternating semiconductor and contact, each with two interfaces and its own orientation of the contact, which takes the strain. The learned potential PET-MAD chose each cell's endings and arrangement. Our DFT code then relaxed all but the semiconductor's middle in r²SCAN (PAW, 480 eV). A barrier joins r²SCAN's Fermi level to the bulk's HSE06 band edges through the electrostatic potential in that middle, with spin–orbit coupling in the valence edge. It is the named face's, and the interface energy is the mean of that face's and the opposite one's. The interface energy is against the bulk semiconductor and the strained contact, whose strain energy is the learned potential's, at the chemical potentials given, which are in the middle of any range that is left free, and against the pure element for any added atoms. That with no reservoir has each cell at the potentials that favour it least, of those that the two crystals allow. A relaxation has settled once its forces are under 0.12 eV/Å and the next step promises under 0.03 eV, or once they are under 0.35 eV/Å and two steps have gained under 0.03 eV.", "check_against_measurements": {"summary": "This method failed its comparison with measurements on such contacts. Against 8 published barriers of cleanly laid or reacted contacts on bare 6H-SiC, it was 0.39 eV off (root mean square), and 0.18 eV too high on average. Seven more, on oxygen-covered 3C-SiC, were 0.71 eV too low. Over all 15, the difference between two contacts was 0.51 eV off, which is worse than the 0.41 eV of predicting none, and had the right sign in only 12 of 23 pairs that differ by 0.2 eV or more. Most compounds, and interface energies, are unchecked. The calculated gaps are 0.11 to 0.14 eV under the measured ones in Hara's thesis (Kyoto University). So these values are this method's, and aren't known to be a real contact's.", "properties": {}}, "notes": ["on this polar face the barrier is rough, as the potential's slope in the semiconductor's middle is followed in a straight line to the face", "every interface is clean and at 0 K; the search lets the outer 3 to 4 Å of each crystal mix, which for a reactive metal can take up most or all of the contact, as that may be only 11 Å thick", "the search is short and can miss the lowest arrangement, and the barriers have no image lowering or band bending", "the k-mesh is shifted to leave out the zone's centre, so states at a band's very edge aren't sampled; a negative barrier means that the Fermi level lies in the band, and its size is rough", "VASP supplied the band edges' small steps from the k-mesh to the true extrema, and the spin–orbit shift", "the search could add or remove outer atoms, so the element that meets the contact needn't be the one that usually ends this face"], "electron_barrier_eV": 0.75, "hole_barrier_eV": 2.16, "hse06_band_gap_eV": 2.91, "interface_energy_J_per_m2": 1.88, "interface_energy_with_no_reservoir_J_per_m2": 1.91, "values_are": "means over the cells", "cells_without_a_result": 0, "barrier_standard_error_eV": 0.19, "barrier_standard_error_is": "from the 0.27 eV by which such a contact's cells usually scatter", "chemical_potentials_against_the_elements_eV": {"Si": -0.36, "C": -0.36, "V": -0.09, "Sb": -0.04}, "cells": [{"contact_face": "(112)", "contact_strains_percent": [-0.6, -1.6], "area_angstrom2": 49.2, "formula": "C54Sb18Si54V12", "electron_barrier_eV": 0.93, "hole_barrier_eV": 1.98, "interface_energy_J_per_m2": 1.85, "rough_electron_barrier_at_the_opposite_face_eV": 1.76, "k_mesh": [6, 4, 1], "largest_force_eV_per_angstrom": 0.085, "relaxation_settled": true, "thickest_mixed_layer_angstrom": 0.0, "contact_atoms": 30, "contact_atoms_over_3.6_angstrom_from_the_semiconductors": 18, "structure_from_the_learned_potential": {"lattice_angstrom": [[0.0, 5.329, 0.0], [-9.23, 0.0, 0.0], [-1.572, 0.242, 35.027]], "species": ["V", "V", "Sb", "Sb", "Sb", "Sb", "V", "V", "Sb", "Sb", "V", "C", "C", "C", "C", "C", "C", "Si", "Si", "Si", "Si", "Si", "Si", "C", "C", "C", "C", "C", "C", "Si", "Si", "Si", "Si", "Si", "Si", "C", "C", "C", "C", "C", "C", "Si", "Si", "Si", "Si", "Si", "Si", "C", "C", "C", "C", "C", "C", "Si", "Si", "Si", "Si", "Si", "Si", "C", "C", "C", "C", "C", "C", "Si", "Si", "Si", "Si", "Si", "Si", "C", "C", "C", "C", "C", "C", "Si", "Si", "Si", "Si", "Si", "Si", "C", "C", "C", "C", "C", "C", "Si", "Si", "Si", "Si", "Si", "Si", "C", "C", "C", "C", "C", "C", "Si", "Si", "Si", "Si", "Si", "Si", "C", "C", "C", "C", "C", "C", "Si", "Si", "Si", "Si", "Si", "Si", "V", "Sb", "Sb", "V", "V", "Sb", "Sb", "V", "V", "Sb", "Sb", "Sb", "Sb", "Sb", "Sb", "V", "V", "Sb", "Sb"], "cartesian_positions_angstrom": [[-6.911, 5.057, -14.971], [-2.295, 5.056, -14.966], [-6.023, 2.405, -14.815], [-3.179, 2.406, -14.808], [-9.216, 3.651, -14.103], [-4.602, 5.204, -13.121], [-6.858, 3.642, -12.585], [-2.34, 3.639, -12.58], [-7.728, 1.035, -12.412], [-1.479, 1.031, -12.411], [-4.611, 2.514, -11.95], [-3.104, 3.533, -10.499], [-6.128, 3.534, -10.498], [-4.616, 0.995, -10.387], [-0.005, 3.525, -10.384], [-1.537, 0.87, -10.241], [-7.694, 0.87, -10.241], [-4.616, 4.509, -9.86], [-7.703, 4.393, -9.81], [-1.533, 4.394, -9.806], [-3.071, 1.796, -9.73], [-6.161, 1.797, -9.729], [-0.001, 1.8, -9.716], [-4.616, 4.452, -7.929], [-7.681, 4.421, -7.884], [-1.551, 4.421, -7.882], [-3.078, 1.789, -7.847], [-6.153, 1.791, -7.846], [-9.231, 1.773, -7.829], [-6.152, -0.001, -7.258], [-3.081, -0.002, -7.258], [-9.232, 5.312, -7.254], [-4.616, 2.684, -7.246], [-7.695, 2.664, -7.22], [-1.538, 2.664, -7.22], [-6.152, 5.328, -5.354], [-7.692, 2.664, -5.332], [-3.08, 5.328, -5.354], [-4.617, 2.674, -5.348], [-0.001, -0.008, -5.35], [-1.54, 2.663, -5.332], [-7.692, 4.44, -4.722], [-0.0, 1.772, -4.721], [-4.616, 4.444, -4.722], [-6.152, 1.777, -4.724], [-1.54, 4.44, -4.722], [-3.08, 1.777, -4.724], [-7.692, 4.441, -2.831], [0.0, 1.776, -2.831], [-4.615, 4.441, -2.831], [-6.153, 1.776, -2.831], [-1.538, 4.441, -2.831], [-3.077, 1.776, -2.831], [0.0, 3.553, -2.204], [-1.538, 0.888, -2.204], [-6.153, 3.553, -2.204], [-7.692, 0.888, -2.204], [-3.077, 3.553, -2.204], [-4.615, 0.888, -2.204], [0.0, 3.553, -0.317], [-1.538, 0.888, -0.317], [-6.153, 3.553, -0.317], [-7.692, 0.888, -0.317], [-3.077, 3.553, -0.317], [-4.615, 0.888, -0.317], [-6.153, 5.329, 0.314], [-7.692, 2.664, 0.314], [-3.077, 5.329, 0.314], [-4.615, 2.664, 0.314], [0.0, 0.0, 0.314], [-1.538, 2.664, 0.314], [-6.153, 5.329, 2.206], [-7.692, 2.664, 2.206], [-3.077, 5.329, 2.206], [-4.615, 2.664, 2.206], [0.0, 0.0, 2.206], [-1.538, 2.664, 2.206], [0.0, 3.553, 2.831], [-1.538, 0.888, 2.831], [-6.153, 3.553, 2.831], [-7.692, 0.888, 2.831], [-3.077, 3.553, 2.831], [-4.615, 0.888, 2.831], [0.005, 3.556, 4.722], [-1.537, 0.893, 4.718], [-6.152, 3.549, 4.729], [-7.69, 0.886, 4.723], [-3.081, 3.555, 4.722], [-4.616, 0.887, 4.724], [-7.685, 4.442, 5.352], [0.003, 1.778, 5.341], [-4.62, 4.443, 5.354], [-6.154, 1.768, 5.354], [-1.539, 4.444, 5.331], [-3.078, 1.777, 5.342], [-1.538, 4.447, 7.214], [-3.081, 1.779, 7.234], [-9.228, 1.781, 7.232], [-7.684, 4.447, 7.253], [-4.623, 4.448, 7.255], [-6.154, 1.762, 7.257], [-1.54, 2.68, 7.83], [-9.236, 5.326, 7.851], [-3.07, 5.324, 7.855], [-4.622, 2.67, 7.859], [-7.686, 2.67, 7.859], [-6.154, 5.32, 7.921], [-1.541, 2.69, 9.724], [-0.017, 5.322, 9.74], [-3.059, 5.319, 9.748], [-7.688, 2.668, 9.756], [-4.626, 2.668, 9.756], [-6.158, 5.296, 9.871], [-3.078, 1.781, 10.271], [-9.234, 1.781, 10.271], [-6.156, 1.782, 10.383], [-1.532, 4.43, 10.463], [-4.558, 4.419, 10.484], [-7.755, 4.42, 10.484], [-6.156, 0.084, 12.288], [-3.05, 1.59, 12.815], [-0.077, 1.583, 12.815], [-8.455, 4.286, 13.016], [-3.905, 4.296, 13.032], [-6.176, 2.77, 13.196], [-1.558, 4.27, 14.489], [-3.853, 2.839, 15.298], [-8.498, 2.839, 15.294], [-7.592, 0.181, 15.221], [-4.754, 0.18, 15.237], [-1.559, 1.376, 16.029], [-6.174, 2.856, 16.871], [-3.002, 4.059, 17.7], [-0.112, 4.058, 17.697], [-8.486, 1.397, 17.702], [-3.863, 1.398, 17.705], [-6.174, -0.033, 18.465], [-1.557, 1.427, 19.399]]}, "structure_relaxed_in_r2scan": {"lattice_angstrom": [[0.0, 5.329, 0.0], [-9.23, 0.0, 0.0], [-1.559, 0.343, 34.993]], "species": ["V", "V", "Sb", "Sb", "Sb", "Sb", "V", "V", "Sb", "Sb", "V", "C", "C", "C", "C", "C", "C", "Si", "Si", "Si", "Si", "Si", "Si", "C", "C", "C", "C", "C", "C", "Si", "Si", "Si", "Si", "Si", "Si", "C", "C", "C", "C", "C", "C", "Si", "Si", "Si", "Si", "Si", "Si", "C", "C", "C", "C", "C", "C", "Si", "Si", "Si", "Si", "Si", "Si", "C", "C", "C", "C", "C", "C", "Si", "Si", "Si", "Si", "Si", "Si", "C", "C", "C", "C", "C", "C", "Si", "Si", "Si", "Si", "Si", "Si", "C", "C", "C", "C", "C", "C", "Si", "Si", "Si", "Si", "Si", "Si", "C", "C", "C", "C", "C", "C", "Si", "Si", "Si", "Si", "Si", "Si", "C", "C", "C", "C", "C", "C", "Si", "Si", "Si", "Si", "Si", "Si", "V", "Sb", "Sb", "V", "V", "Sb", "Sb", "V", "V", "Sb", "Sb", "Sb", "Sb", "Sb", "Sb", "V", "V", "Sb", "Sb"], "cartesian_positions_angstrom": [[-6.913, 5.071, -14.933], [-2.307, 5.07, -14.932], [-6.033, 2.411, -14.83], [-3.187, 2.411, -14.827], [-9.224, 3.65, -14.089], [-4.609, 5.192, -13.149], [-6.861, 3.612, -12.575], [-2.356, 3.612, -12.573], [-7.746, 1.051, -12.406], [-1.475, 1.05, -12.405], [-4.612, 2.479, -11.905], [-3.102, 3.544, -10.491], [-6.127, 3.545, -10.491], [-4.614, 0.976, -10.367], [-0.0, 3.522, -10.387], [-1.534, 0.864, -10.25], [-7.694, 0.865, -10.25], [-4.614, 4.503, -9.84], [-7.706, 4.392, -9.8], [-1.523, 4.391, -9.799], [-3.067, 1.792, -9.732], [-6.161, 1.792, -9.732], [0.001, 1.8, -9.72], [-4.616, 4.453, -7.916], [-7.68, 4.425, -7.881], [-1.549, 4.426, -7.88], [-3.075, 1.792, -7.85], [-6.154, 1.793, -7.849], [-9.23, 1.776, -7.833], [-6.152, 0.001, -7.256], [-3.078, -0.0, -7.256], [-9.229, 5.316, -7.254], [-4.614, 2.684, -7.244], [-7.693, 2.668, -7.221], [-1.536, 2.668, -7.221], [-6.151, 5.331, -5.351], [-7.691, 2.665, -5.331], [-3.078, 5.331, -5.352], [-4.615, 2.674, -5.347], [-0.0, -0.005, -5.349], [-1.539, 2.665, -5.331], [-7.691, 4.442, -4.722], [-0.0, 1.773, -4.721], [-4.615, 4.445, -4.723], [-6.151, 1.778, -4.723], [-1.539, 4.442, -4.722], [-3.079, 1.778, -4.723], [-7.692, 4.441, -2.831], [0.0, 1.776, -2.831], [-4.615, 4.441, -2.831], [-6.153, 1.776, -2.831], [-1.538, 4.441, -2.831], [-3.077, 1.776, -2.831], [0.0, 3.553, -2.204], [-1.538, 0.888, -2.204], [-6.153, 3.553, -2.204], [-7.692, 0.888, -2.204], [-3.077, 3.553, -2.204], [-4.615, 0.888, -2.204], [0.0, 3.553, -0.317], [-1.538, 0.888, -0.317], [-6.153, 3.553, -0.317], [-7.692, 0.888, -0.317], [-3.077, 3.553, -0.317], [-4.615, 0.888, -0.317], [-6.153, 5.329, 0.314], [-7.692, 2.664, 0.314], [-3.077, 5.329, 0.314], [-4.615, 2.664, 0.314], [0.0, 0.0, 0.314], [-1.538, 2.664, 0.314], [-6.153, 5.329, 2.206], [-7.692, 2.664, 2.206], [-3.077, 5.329, 2.206], [-4.615, 2.664, 2.206], [0.0, 0.0, 2.206], [-1.538, 2.664, 2.206], [0.0, 3.553, 2.831], [-1.538, 0.888, 2.831], [-6.153, 3.553, 2.831], [-7.692, 0.888, 2.831], [-3.077, 3.553, 2.831], [-4.615, 0.888, 2.831], [0.004, 3.551, 4.722], [-1.539, 0.888, 4.717], [-6.154, 3.544, 4.729], [-7.69, 0.882, 4.723], [-3.082, 3.551, 4.723], [-4.617, 0.882, 4.723], [-7.686, 4.438, 5.352], [0.002, 1.774, 5.339], [-4.622, 4.438, 5.353], [-6.154, 1.764, 5.354], [-1.539, 4.439, 5.332], [-3.08, 1.773, 5.34], [-1.539, 4.438, 7.21], [-3.082, 1.771, 7.23], [-9.228, 1.772, 7.228], [-7.685, 4.437, 7.254], [-4.624, 4.437, 7.256], [-6.155, 1.756, 7.257], [-1.54, 2.669, 7.833], [-9.238, 5.316, 7.852], [-3.07, 5.315, 7.856], [-4.622, 2.659, 7.867], [-7.688, 2.659, 7.866], [-6.155, 5.313, 7.923], [-1.54, 2.664, 9.72], [-0.016, 5.308, 9.738], [-3.061, 5.306, 9.746], [-7.691, 2.65, 9.764], [-4.62, 2.65, 9.764], [-6.156, 5.286, 9.882], [-3.068, 1.76, 10.277], [-9.242, 1.759, 10.275], [-6.156, 1.776, 10.393], [-1.534, 4.408, 10.468], [-4.548, 4.401, 10.499], [-7.767, 4.402, 10.497], [-6.162, 0.087, 12.273], [-3.031, 1.615, 12.816], [-0.073, 1.612, 12.813], [-8.454, 4.326, 13.045], [-3.883, 4.327, 13.051], [-6.167, 2.763, 13.289], [-1.552, 4.282, 14.528], [-3.848, 2.851, 15.322], [-8.488, 2.851, 15.319], [-7.584, 0.172, 15.241], [-4.753, 0.173, 15.245], [-1.553, 1.395, 16.044], [-6.169, 2.906, 16.858], [-2.996, 4.122, 17.694], [-0.111, 4.122, 17.693], [-8.491, 1.462, 17.688], [-3.846, 1.462, 17.69], [-6.168, 0.001, 18.482], [-1.554, 1.534, 19.382]]}}, {"contact_face": "(101)", "contact_strains_percent": [3.2, -1.8], "area_angstrom2": 57.4, "formula": "C63Sb23Si63V13", "electron_barrier_eV": 0.57, "hole_barrier_eV": 2.34, "interface_energy_J_per_m2": 1.91, "rough_electron_barrier_at_the_opposite_face_eV": 1.54, "k_mesh": [6, 4, 1], "largest_force_eV_per_angstrom": 0.316, "relaxation_settled": true, "thickest_mixed_layer_angstrom": 0.0, "contact_atoms": 36, "contact_atoms_over_3.6_angstrom_from_the_semiconductors": 23, "structure_from_the_learned_potential": {"lattice_angstrom": [[0.0, 5.329, 0.0], [-10.768, -2.664, 0.0], [-3.08, -0.429, 36.001]], "species": ["Sb", "Sb", "V", "V", "Sb", "Sb", "V", "Sb", "Sb", "Sb", "V", "V", "C", "C", "C", "C", "C", "C", "C", "Si", "Si", "Si", "Si", "Si", "Si", "Si", "C", "C", "C", "C", "C", "C", "C", "Si", "Si", "Si", "Si", "Si", "Si", "Si", "C", "C", "C", "C", "C", "C", "C", "Si", "Si", "Si", "Si", "Si", "Si", "Si", "C", "C", "C", "C", "C", "C", "C", "Si", "Si", "Si", "Si", "Si", "Si", "Si", "C", "C", "C", "C", "C", "C", "C", "Si", "Si", "Si", "Si", "Si", "Si", "Si", "C", "C", "C", "C", "C", "C", "C", "Si", "Si", "Si", "Si", "Si", "Si", "Si", "C", "C", "C", "C", "C", "C", "C", "Si", "Si", "Si", "Si", "Si", "Si", "Si", "C", "C", "C", "C", "C", "C", "C", "Si", "Si", "Si", "Si", "Si", "Si", "Si", "C", "C", "C", "C", "C", "C", "C", "Si", "Si", "Si", "Si", "Si", "Si", "Si", "V", "Sb", "Sb", "Sb", "Sb", "V", "Sb", "Sb", "V", "V", "Sb", "Sb", "Sb", "Sb", "V", "V", "Sb", "Sb", "Sb", "Sb", "V", "V", "Sb", "Sb"], "cartesian_positions_angstrom": [[-5.531, -0.398, -15.042], [-0.13, 3.857, -14.614], [-4.585, 2.336, -14.593], [-10.28, -1.495, -14.359], [-2.254, 0.945, -13.933], [-7.973, 2.495, -13.841], [-5.943, 3.674, -12.599], [-3.047, 3.704, -12.558], [-8.321, 0.042, -12.416], [-5.175, 0.944, -12.379], [-0.516, 2.348, -12.312], [-10.506, -2.415, -11.866], [-1.432, 0.939, -10.468], [-0.016, 3.572, -10.464], [-6.151, 3.543, -10.45], [-9.248, -1.837, -10.352], [-3.081, 3.592, -10.342], [-7.735, 0.812, -10.324], [-4.601, 0.905, -10.287], [-3.015, 1.783, -9.835], [-1.519, 4.481, -9.807], [-6.191, 1.788, -9.777], [-4.647, -0.898, -9.761], [-7.682, -0.96, -9.75], [-9.235, 1.718, -9.739], [-10.735, -0.841, -9.721], [-3.059, 1.78, -7.914], [-1.536, 4.462, -7.897], [-6.17, 1.768, -7.872], [-4.62, -0.894, -7.87], [-7.694, -0.914, -7.853], [-9.242, 1.766, -7.848], [-10.76, -0.871, -7.842], [-4.614, 2.654, -7.26], [-3.077, 0.007, -7.257], [-1.541, 2.681, -7.25], [-6.16, -0.01, -7.238], [-0.004, 0.004, -7.235], [-7.698, 2.651, -7.221], [-9.22, -0.006, -7.217], [-9.227, -0.002, -5.331], [-6.155, -0.003, -5.344], [-7.694, 2.66, -5.333], [-3.077, 0.003, -5.356], [-4.615, 2.659, -5.357], [-0.003, 0.002, -5.342], [-1.542, 2.67, -5.352], [-0.003, 1.779, -4.721], [-7.69, -0.891, -4.715], [-9.232, 1.776, -4.716], [-4.614, -0.891, -4.728], [-6.152, 1.773, -4.721], [-1.542, 4.444, -4.722], [-3.078, 1.777, -4.725], [0.0, 1.776, -2.831], [-7.692, -0.888, -2.831], [-9.23, 1.776, -2.831], [-4.615, -0.888, -2.831], [-6.153, 1.776, -2.831], [-1.538, 4.441, -2.831], [-3.077, 1.776, -2.831], [-1.538, 0.888, -2.204], [-9.23, -1.776, -2.204], [0.0, 3.553, -2.204], [-6.153, 3.553, -2.204], [-7.692, 0.888, -2.204], [-3.077, 3.553, -2.204], [-4.615, 0.888, -2.204], [-1.538, 0.888, -0.317], [-9.23, -1.776, -0.317], [0.0, 3.553, -0.317], [-6.153, 3.553, -0.317], [-7.692, 0.888, -0.317], [-3.077, 3.553, -0.317], [-4.615, 0.888, -0.317], [-9.23, 0.0, 0.314], [-6.153, 0.0, 0.314], [-7.692, 2.664, 0.314], [-3.077, 0.0, 0.314], [-4.615, 2.664, 0.314], [0.0, 0.0, 0.314], [-1.538, 2.664, 0.314], [-9.23, 0.0, 2.206], [-6.153, 0.0, 2.206], [-7.692, 2.664, 2.206], [-3.077, 0.0, 2.206], [-4.615, 2.664, 2.206], [0.0, 0.0, 2.206], [-1.538, 2.664, 2.206], [-1.538, 0.888, 2.831], [-9.23, -1.776, 2.831], [0.0, 3.553, 2.831], [-6.153, 3.553, 2.831], [-7.692, 0.888, 2.831], [-3.077, 3.553, 2.831], [-4.615, 0.888, 2.831], [-1.544, 0.888, 4.72], [-9.228, -1.77, 4.719], [-0.0, 3.557, 4.722], [-6.147, 3.547, 4.728], [-7.687, 0.888, 4.726], [-3.079, 3.554, 4.729], [-4.616, 0.886, 4.733], [-0.009, 1.778, 5.33], [-7.682, -0.892, 5.338], [-9.226, 1.785, 5.33], [-4.616, -0.889, 5.36], [-6.153, 1.772, 5.357], [-1.54, 4.441, 5.347], [-3.077, 1.779, 5.348], [-0.014, 1.778, 7.219], [-9.221, 1.792, 7.221], [-7.68, -0.894, 7.237], [-3.076, 1.782, 7.247], [-1.536, 4.442, 7.248], [-4.618, -0.888, 7.273], [-6.156, 1.772, 7.273], [-9.232, 0.003, 7.778], [-10.762, 2.668, 7.845], [-3.071, 0.013, 7.871], [-1.545, 2.668, 7.876], [-7.691, 2.668, 7.877], [-4.608, 2.654, 7.885], [-6.161, -0.002, 7.891], [-9.238, 0.002, 9.619], [-3.078, 0.017, 9.765], [-10.747, 2.667, 9.763], [-4.612, 2.638, 9.79], [-1.559, 2.656, 9.788], [-7.699, 2.668, 9.833], [-6.186, -0.005, 9.853], [-10.748, -0.877, 10.307], [-4.607, -0.911, 10.342], [-9.24, 1.726, 10.348], [-1.537, 4.464, 10.367], [-7.784, -0.865, 10.405], [-6.144, 1.792, 10.445], [-3.08, 1.755, 10.542], [-1.284, 2.85, 12.172], [-9.216, 0.192, 12.565], [-3.745, 4.292, 12.744], [-5.89, 1.662, 13.136], [-0.758, 0.249, 13.228], [-3.129, 1.641, 13.277], [-6.75, -0.863, 14.712], [-1.472, 3.128, 14.91], [-9.724, -0.869, 15.211], [-4.368, 3.094, 15.254], [-9.023, 1.779, 15.524], [-3.56, 0.43, 15.691], [-0.896, 0.457, 16.936], [-6.343, 1.778, 16.83], [-5.477, -0.86, 17.322], [-0.121, 3.134, 17.34], [-3.031, 3.088, 17.798], [-8.384, -0.946, 17.648], [-3.77, 0.628, 19.097], [-9.159, 1.911, 19.037], [-6.63, 0.536, 19.409], [-1.3, 4.54, 19.521], [-5.798, 3.222, 19.862], [-0.538, 1.889, 19.859]]}, "structure_relaxed_in_r2scan": {"lattice_angstrom": [[0.0, 5.329, 0.0], [-10.768, -2.664, 0.0], [-2.956, -0.493, 35.971]], "species": ["Sb", "Sb", "V", "V", "Sb", "Sb", "V", "Sb", "Sb", "Sb", "V", "V", "C", "C", "C", "C", "C", "C", "C", "Si", "Si", "Si", "Si", "Si", "Si", "Si", "C", "C", "C", "C", "C", "C", "C", "Si", "Si", "Si", "Si", "Si", "Si", "Si", "C", "C", "C", "C", "C", "C", "C", "Si", "Si", "Si", "Si", "Si", "Si", "Si", "C", "C", "C", "C", "C", "C", "C", "Si", "Si", "Si", "Si", "Si", "Si", "Si", "C", "C", "C", "C", "C", "C", "C", "Si", "Si", "Si", "Si", "Si", "Si", "Si", "C", "C", "C", "C", "C", "C", "C", "Si", "Si", "Si", "Si", "Si", "Si", "Si", "C", "C", "C", "C", "C", "C", "C", "Si", "Si", "Si", "Si", "Si", "Si", "Si", "C", "C", "C", "C", "C", "C", "C", "Si", "Si", "Si", "Si", "Si", "Si", "Si", "C", "C", "C", "C", "C", "C", "C", "Si", "Si", "Si", "Si", "Si", "Si", "Si", "V", "Sb", "Sb", "Sb", "Sb", "V", "Sb", "Sb", "V", "V", "Sb", "Sb", "Sb", "Sb", "V", "V", "Sb", "Sb", "Sb", "Sb", "V", "V", "Sb", "Sb"], "cartesian_positions_angstrom": [[-5.622, -0.374, -15.026], [-0.199, 3.844, -14.622], [-4.687, 2.343, -14.571], [-10.296, -1.53, -14.39], [-2.326, 0.954, -13.915], [-7.953, 2.454, -13.924], [-5.994, 3.689, -12.604], [-3.083, 3.721, -12.588], [-8.317, 0.025, -12.419], [-5.218, 0.935, -12.342], [-0.53, 2.296, -12.298], [-10.475, -2.402, -11.797], [-1.425, 0.94, -10.467], [-0.005, 3.574, -10.456], [-6.147, 3.545, -10.433], [-9.222, -1.827, -10.319], [-3.078, 3.593, -10.364], [-7.726, 0.821, -10.323], [-4.594, 0.91, -10.286], [-3.012, 1.787, -9.836], [-1.514, 4.478, -9.816], [-6.177, 1.797, -9.765], [-4.644, -0.895, -9.766], [-7.667, -0.942, -9.737], [-9.215, 1.722, -9.732], [-10.73, -0.828, -9.724], [-3.052, 1.783, -7.912], [-1.532, 4.459, -7.901], [-6.165, 1.769, -7.864], [-4.614, -0.89, -7.87], [-7.687, -0.91, -7.845], [-9.235, 1.763, -7.842], [-10.754, -0.874, -7.842], [-4.608, 2.659, -7.263], [-3.071, 0.008, -7.264], [-1.535, 2.68, -7.252], [-6.151, -0.008, -7.237], [0.001, 0.003, -7.239], [-7.691, 2.653, -7.221], [-9.216, -0.007, -7.216], [-9.225, -0.003, -5.328], [-6.151, -0.003, -5.34], [-7.692, 2.659, -5.33], [-3.073, 0.005, -5.357], [-4.61, 2.661, -5.356], [-0.001, 0.002, -5.341], [-1.537, 2.672, -5.35], [-0.0, 1.779, -4.722], [-7.688, -0.891, -4.716], [-9.23, 1.775, -4.717], [-4.61, -0.889, -4.729], [-6.149, 1.774, -4.722], [-1.54, 4.445, -4.724], [-3.075, 1.778, -4.728], [0.0, 1.776, -2.831], [-7.692, -0.888, -2.831], [-9.23, 1.776, -2.831], [-4.615, -0.888, -2.831], [-6.153, 1.776, -2.831], [-1.538, 4.441, -2.831], [-3.077, 1.776, -2.831], [-1.538, 0.888, -2.204], [-9.23, -1.776, -2.204], [0.0, 3.553, -2.204], [-6.153, 3.553, -2.204], [-7.692, 0.888, -2.204], [-3.077, 3.553, -2.204], [-4.615, 0.888, -2.204], [-1.538, 0.888, -0.317], [-9.23, -1.776, -0.317], [0.0, 3.553, -0.317], [-6.153, 3.553, -0.317], [-7.692, 0.888, -0.317], [-3.077, 3.553, -0.317], [-4.615, 0.888, -0.317], [-9.23, 0.0, 0.314], [-6.153, 0.0, 0.314], [-7.692, 2.664, 0.314], [-3.077, 0.0, 0.314], [-4.615, 2.664, 0.314], [0.0, 0.0, 0.314], [-1.538, 2.664, 0.314], [-9.23, 0.0, 2.206], [-6.153, 0.0, 2.206], [-7.692, 2.664, 2.206], [-3.077, 0.0, 2.206], [-4.615, 2.664, 2.206], [0.0, 0.0, 2.206], [-1.538, 2.664, 2.206], [-1.538, 0.888, 2.831], [-9.23, -1.776, 2.831], [0.0, 3.553, 2.831], [-6.153, 3.553, 2.831], [-7.692, 0.888, 2.831], [-3.077, 3.553, 2.831], [-4.615, 0.888, 2.831], [-1.546, 0.887, 4.718], [-9.229, -1.77, 4.716], [-0.001, 3.556, 4.721], [-6.148, 3.547, 4.727], [-7.689, 0.886, 4.724], [-3.08, 3.554, 4.731], [-4.616, 0.888, 4.735], [-0.011, 1.775, 5.329], [-7.682, -0.894, 5.339], [-9.227, 1.786, 5.329], [-4.618, -0.888, 5.363], [-6.155, 1.772, 5.36], [-1.541, 4.441, 5.348], [-3.077, 1.779, 5.354], [-0.019, 1.773, 7.21], [-9.225, 1.789, 7.211], [-7.683, -0.898, 7.231], [-3.076, 1.782, 7.252], [-1.541, 4.442, 7.248], [-4.621, -0.889, 7.272], [-6.157, 1.771, 7.27], [-9.238, -0.001, 7.774], [-10.762, 2.664, 7.848], [-3.076, 0.013, 7.884], [-1.541, 2.667, 7.887], [-7.697, 2.663, 7.884], [-4.613, 2.654, 7.896], [-6.167, -0.004, 7.902], [-9.255, -0.012, 9.598], [-3.091, 0.017, 9.776], [-10.753, 2.653, 9.766], [-4.622, 2.642, 9.794], [-1.549, 2.66, 9.792], [-7.713, 2.654, 9.842], [-6.195, -0.01, 9.864], [-10.741, -0.895, 10.332], [-4.62, -0.916, 10.377], [-9.246, 1.692, 10.352], [-1.547, 4.47, 10.38], [-7.805, -0.87, 10.402], [-6.152, 1.787, 10.457], [-3.096, 1.764, 10.542], [-1.309, 2.819, 12.127], [-9.214, 0.098, 12.554], [-3.759, 4.353, 12.782], [-5.936, 1.753, 13.159], [-0.813, 0.245, 13.224], [-3.135, 1.709, 13.292], [-6.724, -0.817, 14.7], [-1.462, 3.118, 14.904], [-9.679, -0.827, 15.14], [-4.338, 3.13, 15.292], [-9.019, 1.806, 15.523], [-3.548, 0.456, 15.703], [-0.918, 0.451, 16.978], [-6.341, 1.787, 16.852], [-5.483, -0.855, 17.29], [-0.079, 3.126, 17.295], [-3.051, 3.078, 17.779], [-8.36, -0.925, 17.623], [-3.755, 0.61, 19.08], [-9.103, 1.912, 18.994], [-6.6, 0.513, 19.392], [-1.311, 4.523, 19.476], [-5.756, 3.192, 19.854], [-0.492, 1.877, 19.845]]}}], "run_times": ["structure search with the learned potential PET-MAD, 4 runs (69 to 162 atoms): 311 to 583 s each on 16 vCPUs (AMD EPYC, Intel Xeon).", "r²SCAN relaxation in our DFT code, 2 runs (138 to 162 atoms): 361 to 502 s each on 16 vCPUs (Intel Xeon).", "r²SCAN single point in our DFT code (138 atoms): 446 s on 16 vCPUs (AMD EPYC).", "r²SCAN single point in our DFT code (162 atoms): 158 s on 16 vCPUs (AMD EPYC)."]}